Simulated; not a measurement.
{"formula": "KLiPbCl6", "space_group": "P312", "property": "refractive index and optical absorption", "method": {"name": "r²SCAN+rVV10 by independent particles, moved to HSE06's gap, without excitons, local fields, phonons or spin–orbit coupling", "program": "dft", "known_error": "In our tests on 54 crystals with direct gaps over 1.2 eV, it missed the refractive index measured below the gap by 3% on average, while Abbe numbers were about a quarter too high, and absorption near the edge was often only half the measured."}, "notes": ["If p, d or f levels of Pb form a band edge, spin–orbit coupling mixes them, which can brighten a weak or forbidden transition, though not one that parity forbids, and can shrink the spread between polarisations.", "The onsets share the error of HSE06's gap. In our tests on 150 semiconductors to which it gave 1 to 4 eV, HSE06 missed the measured gap by 0.3 eV on average, and was up to about 1 eV too narrow in ionic ones.", "The remaining notes are on the crystal's structure and ground state.", "The gap of a halide in r²SCAN+rVV10 is typically 25 to 35% too narrow, by our tests."], "structure": {"cell": {"a": 6.576, "c": 6.724}, "sites": [["K", "1a", 0, 0, 0], ["Li", "1d", "1/3", "2/3", 0.5], ["Pb", "1f", "2/3", "1/3", 0.5], ["Cl", "6l", 0.3693, -0.0001, 0.7175]], "relaxed_in": "r²SCAN+rVV10", "starting_structure": "a calculated one from the Alexandria database"}, "values": {"refractive_index_at_long_wavelengths": 1.81, "electronic_permittivity": 3.29, "refractive_index_at_589_nm": 1.9, "refractive_index_at_589_nm_by_polarisation": {"across c": 1.92, "along c": 1.85}, "birefringence_at_long_wavelengths": 0.043, "birefringence_at_589_nm": 0.071, "abbe_number": 9.6, "onset_of_direct_absorption_at_1_per_μm_eV": 2.92, "onset_above_band_gap_eV": 0.06, "onset_of_direct_absorption_at_10_per_μm_eV": 3.14, "direct_absorption_at_589_nm_per_μm": 0, "efficiency_of_an_ideal_solar_cell_0.5_μm_thick_by_direct_absorption_percent": 5.4}, "ground_state": {"method": "r²SCAN+rVV10", "program": "dft", "energy_above_hull_meV_per_atom": 36, "magnetic_order": "none"}, "notes_on_the_results": {"notes": ["Every transition is moved up by 0.81 eV, which makes the least direct gap 2.90 eV, as in HSE06. The band gap in HSE06 is 2.86 eV, and without phonons nothing is absorbed between the two.", "The transition across r²SCAN+rVV10's least direct gap, at Γ, is weak: its Kane energy 2|p|²/m is 0.14 eV, as a mean over polarisations (0.21 across c and 0.00 along c). That is summed over the 2 transitions within about 0.03 eV of the lowest. The first transition at that point whose mean Kane energy is 1 eV or more lies 2.54 eV higher.", "Some polarisation reaches 1 per μm at 2.91 eV, and at 3.00 eV all of them do, a spread of 0.09 eV. By axis, it is first reached at 2.91 eV across c and 3.00 eV along c.", "Up to 10 eV, the mean ε₂, smoothed by 0.1 eV, has peaks of 2.0 at 3.5 eV, 8.4 at 5.7 eV and 5.6 at 8.9 eV.", "Sunlight (AM1.5G) offers 2.7 mA/cm² above the band gap of 2.86 eV, of which a film 500 nm thick on a mirror, with no reflection at its front, absorbs 2.3. With only the radiative loss of a perfect absorber with that gap, a film's efficiency would be 5.4%."]}, "run_times": {"this_property": ["HSE06 single point with band energies (9 atoms, 4×4×4 k-mesh, bands at 2 k-points): 55 s on 16 vCPUs (Intel Xeon).", "r²SCAN+rVV10 single point with independent-particle optics (9 atoms, 81 k-points, 80 bands, k·p interpolation between the k-points): 52 s on 4 vCPUs (Intel Xeon).", "r²SCAN+rVV10 single point with independent-particle optics (9 atoms, 81 k-points, 1 k-point for the optics, 17 empty bands): 24 s on 4 vCPUs (Intel Xeon).", "Together these used 20 vCPU-minutes."]}}